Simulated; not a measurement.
{"formula": "EuPd2Si2", "space_group": "I4/mmm", "property": "relaxed structure and ground state", "method": {"name": "r²SCAN+D4", "program": "dft", "in_general": "The crystal is relaxed with density functional theory in a plane-wave PAW code, using r²SCAN+D4, with spin. That is r²SCAN, a meta-GGA functional, with the D4 correction for dispersion forces. DFT starts from a learned potential's guess (PET-MAD or PET-OMat) where that lies near the starting structure, and from the starting structure too where the guess goes far. A few collinear magnetic orders are tried wherever a moment survives, and the relaxation keeps the starting symmetry unless such an order lowers it. All this is at 0 K, for perfectly ordered crystals, without zero-point energy, spin–orbit coupling or a Hubbard U. D4 adds an attraction between pairs of atoms, whose strength goes by their elements, their numbers of neighbours and their estimated charges, and a term for triples. For many elements the pairs' strength can change abruptly with the number of neighbours, which put steps of up to 40 meV per atom in the energies of their measured crystals as we scaled the cells. Such steps turned up with Be, Na, Mg, K, Ca, Cr, Mn, Fe, Co, Ni, Rb, Sr, Tc, Ru, Pd, In, Sn, Cs, Ba, Eu, Re, Os, Tl and Pb, though seldom with some of them. Smaller ones, of up to about 7 meV per atom, also turned up with some of the other elements, most often Mo and W.", "caveats": ["r²SCAN puts Eu's filled 4f levels too high, which narrows the gap of a compound of divalent Eu or closes it, and its volume can be 5% too small. It also binds trivalent Eu too weakly, by about 0.6 eV for each Eu atom beyond its usual error, in our test against measurement."]}, "notes": ["r²SCAN puts Eu's filled 4f levels too high, which narrows the gap of a compound of divalent Eu or closes it, and its volume can be 5% too small. It also binds trivalent Eu too weakly, by about 0.6 eV for each Eu atom beyond its usual error, in our test against measurement.", "The dispersion term of r²SCAN+D4 can change abruptly with an atom's number of neighbours. As we scaled measured crystals' cells, this put steps of up to 23 meV per atom in the energies of some with Pd, and of up to 4 meV per atom in the energies of some with Eu. We didn't check this crystal or its elements' references for such a step. One could make its cell and energy wrong."], "values": {"volume_Å3_per_atom": 17.59, "density_g_per_cm3": 7.95, "formation_energy_eV_per_atom": -0.866, "band_gap_eV": 0.0, "magnetic_order": "antiferromagnetic", "net_spin_moment_μB_per_formula_unit": 0.0, "largest_atomic_spin_moment_μB": 6.7}, "structure": {"cell": {"a": 4.21, "c": 9.927}, "sites": [["Eu", "2a", 0, 0, 0], ["Pd", "4d", 0, 0.5, 0.25], ["Si", "4e", 0, 0, 0.379]], "relaxed_in": "r²SCAN+D4", "starting_structure": "a calculated one from the Materials Project", "before_relaxation": {"space_group": "I4/mmm", "cell": {"a": 4.237, "c": 9.953}, "sites": [["Eu", "2a", 0, 0, 0], ["Pd", "4d", 0, 0.5, 0.25], ["Si", "4e", 0, 0, 0.3785]]}}, "notes_on_the_results": {"notes": ["Relaxed EuPd₂Si₂: space group I4/mmm, 5 atoms in the primitive cell, 17.59 Å³ per atom, 7.95 g/cm³", "Neighbours: Eu has 8 Si at 3.21 Å and 8 Pd at 3.25 Å [2 more Si at 3.76 Å]. Pd has 4 Si at 2.46 Å, 4 Pd at 2.98 Å and 4 Eu at 3.25 Å. Si has 1 Si at 2.40 Å, 4 Pd at 2.46 Å and 4 Eu at 3.21 Å [1 more Eu at 3.76 Å].", "Formation energy: −0.866 eV per atom, from distorted bcc Eu (space group Cmme, antiferromagnetic in r²SCAN+D4), fcc Pd (space group Fm-3m, ferromagnetic in r²SCAN+D4, unlike the real metal; the moments lower it by about 10 meV per atom) and Si (space group Fd-3m).", "Magnetism: antiferromagnetic, with no net moment. Spins are parallel out to 4.21 Å, and opposed in all of the Eu–Eu pairs at 5.79 Å and in none at 5.95 Å. The spins form alternating (001) layers, 5.0 Å apart. The moments within atomic spheres, whose radii are about 0.4 of each atom's shortest bond and so grow with it, are Eu ±6.70 μB.", "This is the lowest state found from four collinear starts. On the structure relaxed from parallel spins, rougher runs with fewer k-points give the states these energies in meV per Eu, by the share of Eu–Eu pairs that are opposed: this order (none at 4.22 Å and all at 5.78 Å), −18.1; all at 4.22 Å and half at 5.78 Å, −16.4; half at 4.22 Å and half at 5.78 Å, −6.5; parallel, 0. With each relaxed and with the full k-points, this state lies 19.8 meV per Eu below parallel spins.", "Band gap (r²SCAN+D4): none, so it is a metal. The density of states at the Fermi level, averaged over about 0.1 eV, is 0.76 per eV per atom."]}, "run_times": {"this_calculation": ["r²SCAN+D4 single point, 9 runs (spin-polarised): from 7 s (5 atoms, 128 k-points) to 33 s (10 atoms, 486 k-points) on 4 vCPUs (AMD EPYC), summing to 2.0 min.", "r²SCAN+D4 single point (10 atoms, 256 k-points, spin-polarised, light settings): 9 s on 16 vCPUs (AMD EPYC).", "r²SCAN+D4 relaxation, 2 runs (spin-polarised, 5 steps): 8 s (5 atoms, 512 k-points) and 11 s (10 atoms, 486 k-points) on 16 vCPUs (AMD EPYC).", "r²SCAN+D4 single point with band energies (10 atoms, 486 k-points, bands at 126 k-points, spin-polarised): 12 s on 16 vCPUs (AMD EPYC).", "Together these used 19 vCPU-minutes."]}}